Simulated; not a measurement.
{"formula": "Cu2CdSnSe2S2", "space_group": "Fmm2", "property": "self-trapping of a carrier as a small polaron", "of": {"carrier": "hole"}, "method": {"name": "r²SCAN supercell at one k-point, searched from several distortions in PBEsol, with the carrier's self-interaction avoided by taking its energy from an orbital of the distorted, neutral cell and its forces from a run with a twentieth of it", "program": "VASP 6.6.1, with our DFT code for the permittivities", "known_error": "In 34 cases in oxides and halides, of which only three were free holes, it agreed with measurement on whether a carrier traps itself."}, "notes": ["A starting distortion around a single atom was calculated for Cu, Se and S, and for no other element.", "Only a few of the crystal's bonds and sites were distorted, so a trap elsewhere isn't ruled out.", "The values leave out spin–orbit coupling.", "The remaining notes are on the crystal's structure and ground state.", "r²SCAN puts Cu's and Ag's filled d levels too high, so such a compound's gap is typically 0.6 to 1.1 eV too narrow, and can close."], "structure": {"cell": {"a": 8.08, "b": 8.071, "c": 11.194}, "sites": [["Cu", "8b", 0.25, 0.25, 0], ["Cd", "4a", 0, 0, 0.2282], ["Sn", "4a", 0, 0, 0.7345], ["Se", "8d", 0.2464, 0, 0.8776], ["S", "8c", 0, 0.2393, 0.5976]], "relaxed_in": "r²SCAN", "starting_structure": "a calculated one from the Open Quantum Materials Database"}, "values": {"trapping_energy_eV": 0.0}, "ground_state": {"method": "r²SCAN", "program": "our DFT code", "energy_above_hull_meV_per_atom": 20, "magnetic_order": "none"}, "notes_on_the_results": {"notes": ["The supercell has 48 atoms, and its images lie 10.6 Å apart. In that cell, at one mean-value k-point, away from Γ, VASP relaxed seven starting distortions with PBEsol, in which none bound the hole, and then the likeliest of them with r²SCAN. In r²SCAN, at that k-point, the undistorted cell's highest filled orbital is 63% on Cu, 20% on Se and 14% on S, counting only what lies within spheres about the atoms.", "No self-trapped hole was found. From the likeliest starting structure it spread too far to count as localised in both functionals, even when the forces that it exerts on the atoms were artificially increased. So the trapping energy is given as 0. A large polaron, wider than the cell, isn't ruled out."]}, "run_times": {"this_property": ["Our DFT code, r²SCAN single point (8 atoms, 4×4×4 k-mesh): 8 s on 4 vCPUs (AMD EPYC).", "Our DFT code, r²SCAN DFPT permittivity and Born charges with their ground state (8 atoms, 4×4×4 k-mesh): 3.3 min on 16 vCPUs (AMD EPYC).", "Our DFT code, r²SCAN DFPT Γ-point phonons with their ground state (8 atoms, 4×4×4 k-mesh): 11 min on 16 vCPUs (AMD EPYC)."]}}